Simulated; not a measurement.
{"formula": "Fe3Al", "space_group": "Immm", "property": "orbital make-up of the electronic states", "method": {"name": "r²SCAN, with Löwdin's projections of the states", "program": "our DFT code", "known_error": "In our tests on 61 crystals, our DFT code and VASP agreed within 0.05 eV on a centre and 1 point on a share nine times in ten, but another choice of orbitals often changes a share by 10 to 60% of itself, and typically moves a centre by 0.1 eV, or by 0.3 for an early metal's d and 0.7 for a metal's p."}, "notes": ["Our DFT code projects the states on free atoms' orbitals, made orthogonal by Löwdin's method, and our own script averages over energy, so counts and shares are approximate.", "A shell's centre is the mean energy of the middle 80% of its filled states, over all its element's atoms, and its marks are the means around their 10% and 90% points. Its count includes its share of the bonds, so a formally empty shell has one too.", "Energies are from the Fermi level, and states are counted down to −12 eV, or −17 for Al 3p. A shell may have gaps between its marks, so its centre is a mean and needn't be a level. Weight in a distant band can pull a mark far out, and the centre too.", "Densities of states are of both spins, and are converged to about 5%, except beside narrow peaks and in dips. Those at the Fermi level are averaged over about 0.1 eV, so beside a steep edge they take in its tail.", "The rest of the states lies in shells that aren't named, such as most elements' outer s, or in no orbital, as between the atoms. Most metals' empty p shells aren't projected on, so their neighbours' counts and shares take in part of that weight.", "The remaining notes are on the crystal's structure and ground state.", "r²SCAN puts the magnetic metals Cr, Fe and Co too low in energy beside many of their compounds, so one that has been made can seem unstable, most of all where that element is among its competing phases.", "r²SCAN can give a metal moments that are too large, or that the real one lacks, and can choose the wrong order."], "caution": "The crystal's structure or ground state is in some doubt; see the notes after the results.", "values": {"filled_shells": {"Fe 3d": {"electrons_per_atom": 6.8, "centre_eV": -2.54, "lower_mark_eV": -4.5, "upper_mark_eV": -0.9}, "Al 3p": {"electrons_per_atom": 2.7, "centre_eV": -3.81, "lower_mark_eV": -6.9, "upper_mark_eV": -1.1}}, "states_at_the_fermi_level_per_eV_per_atom": 0.43, "mean_states_per_eV_per_atom_in_ranges_from_the_fermi_level": {"−1.5 to 0 eV": 0.98, "−0.3 to 0 eV": 0.47, "0 to 0.3 eV": 0.48, "0 to 1.5 eV": 0.56}, "shares_at_the_fermi_level_percent": {"Fe 3d": 74, "Al 3p": 12, "the rest": 14}, "states_at_the_fermi_level_per_eV_per_atom_of_its_element": {"Fe 3d": 0.42, "Al 3p": 0.21}}, "structure": {"cell": {"a": 3.018, "b": 4.052, "c": 7.977}, "sites": [["Fe", "2a", 0, 0, 0], ["Fe", "4j", 0.5, 0, 0.2405], ["Al", "2c", 0.5, 0.5, 0]], "relaxed_in": "r²SCAN", "starting_structure": "a calculated one from the Alexandria database"}, "ground_state": {"method": "r²SCAN", "program": "our DFT code", "energy_above_hull_meV_per_atom": 19, "magnetic_order": "ferromagnetic"}, "notes_on_the_results": {"notes": ["Within 1.5 eV of the Fermi level the density of states, per eV and atom and averaged over about 0.1 eV, is highest (1.54) at −1.10 eV. Within 1.5 eV of the Fermi level it is lowest (0.41) at −0.05 eV.", "The remaining notes are on the crystal's structure and ground state.", "The crystal lies 19 meV per atom above another structure of this formula, one from our own calculations in space group R-3m."]}, "run_times": {"this_property": ["Our DFT code, r²SCAN single point with density of states (4 atoms, 13×13×13 k-mesh, 23×23×23 k-mesh for the density of states, spin-polarised): 33 s on 16 vCPUs (AMD EPYC)."]}}